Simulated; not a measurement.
{"formula": "NiO", "space_group": "Fm-3m", "property": "relaxed structure and ground state", "method": {"name": "RPBE", "program": "dft", "in_general": "The crystal is relaxed with density functional theory in a plane-wave PAW code, using RPBE, a GGA functional, with spin. DFT starts from a learned potential's guess (PET-MAD or PET-OMat) where that lies near the starting structure, and from the starting structure too where the guess goes far. A few collinear magnetic orders are tried wherever a moment survives, and the relaxation keeps the starting symmetry unless such an order lowers it. All this is at 0 K, for perfectly ordered crystals, without zero-point energy, spin–orbit coupling, a Hubbard U or long-range dispersion forces."}, "values": {"volume_Å3_per_atom": 9.53, "density_g_per_cm3": 6.5, "formation_energy_eV_per_atom": -0.522, "band_gap_eV": 1.03, "least_direct_gap_eV": 1.17, "magnetic_order": "antiferromagnetic", "net_spin_moment_μB_per_formula_unit": 0.0, "largest_atomic_spin_moment_μB": 1.41}, "structure": {"cell": {"a": 4.241}, "sites": [["Ni", "4a", 0, 0, 0], ["O", "4b", 0.5, 0.5, 0.5]], "relaxed_in": "RPBE", "starting_structure": "a measured one from the Crystallography Open Database", "before_relaxation": {"space_group": "Fm-3m", "cell": {"a": 4.177}, "sites": [["Ni", "4a", 0, 0, 0], ["O", "4b", 0.5, 0.5, 0.5]]}}, "measured": ["Measured at an unlisted temperature: a = 4.177 Å (Malingowski et al., Inorganic Chemistry, 2012; COD 4329325). The relaxed volume is 4.7% larger."], "notes_on_the_results": {"notes": ["Relaxed NiO: space group Fm-3m, 2 atoms in the primitive cell, 9.53 Å³ per atom, 6.50 g/cm³", "Neighbours: Ni has 6 O at 2.12 Å [NiO₆ octahedron]. O has 6 Ni at 2.12 Å. The shortest Ni–Ni distance is 3.00 Å.", "Formation energy: −0.522 eV per atom, from ferromagnetic fcc Ni (space group Fm-3m) and O₂ molecules.", "Magnetism: antiferromagnetic, with no net moment. Spins are opposed in half of the Ni–Ni pairs at 3.00 Å and in all at 4.24 Å. The spins form alternating (111) layers, 2.4 Å apart. The pairs that O bridges at over 140° are Ni–O–Ni at 4.24 Å (180°), all opposed. The moments within atomic spheres, whose radii are about 0.4 of each atom's shortest bond and so grow with it, are Ni ±1.41 μB.", "This is the lowest state found from six collinear starts. On the structure relaxed from parallel spins, rougher runs with fewer k-points give the states these energies in meV per Ni, by the share of Ni–Ni pairs that are opposed: this order (half at 3.02 Å and all at 4.28 Å), −234; 1/3 at 3.02 Å and 1/3 at 4.28 Å, −80; 2/3 at 3.02 Å and 1/3 at 4.28 Å, −65; parallel, 0. With each relaxed and with the full k-points, this state lies 240 meV per Ni below parallel spins. The list leaves out further states, from +34 up. In the list, the states at −80, −65 and 0 are metals.", "This order strains the crystal by up to 0.3%, which is averaged out in the structure above.", "Band gap (RPBE): 1.03 eV, indirect. The least direct gap is 1.17 eV. That is in the zone of the magnetic cell, which is twice as large as the crystal's primitive cell and folds its bands."]}, "run_times": {"this_calculation": ["RPBE single point, 10 runs: from 1 s (2 atoms, 10×10×10 k-mesh, light settings) to 5 s (8 atoms, 256 k-points, spin-polarised, light settings) on 4 vCPUs (Intel Xeon), summing to 35 s.", "RPBE relaxation, 3 runs (spin-polarised): from 6 s (4 atoms, 256 k-points, 5 steps) to 17 s (2 atoms, 22×22×22 k-mesh, 4 steps) on 4 vCPUs (Intel Xeon), summing to 36 s.", "RPBE single point with band energies, 3 runs (4 atoms, 1,323 k-points, spin-polarised): from 5 s (bands at 22 k-points) to 11 s (bands at 156 k-points) on 4 vCPUs (Intel Xeon), summing to 24 s.", "Together these used 6.3 vCPU-minutes."]}}